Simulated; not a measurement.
{"formula": "VMoCr2", "space_group": "F-43m", "property": "magnetic ground state among collinear orders", "method": {"name": "r²SCAN", "program": "dft", "known_error": "On metals of V to Ni other than oxides and halides in our tests, it told rightly whether a magnet has a net moment or is an antiferromagnet in 82 of 96, made strong magnets' net moments 14% too large on average, and gave moments to 13 of 22 that have no magnetic order. Its competing phases and elements may have used any of our builds. Put on one zero, their energies agreed within 0.13 meV per atom in nine of ten, but about one magnetic run in fifty ended in another state."}, "notes": ["The moments are spins alone, and a site's is that within a sphere whose radius is about 0.4 of its atom's shortest bond.", "A label such as Cr1 counts that element's sites, in the structure's order.", "Moments that are too large can reverse the polarisation's sign, as they do in iron.", "r²SCAN puts the magnetic metals Cr, Fe and Co too low in energy beside many of their compounds, so one that has been made can seem unstable, most of all where that element is among its competing phases.", "In our tests r²SCAN made most magnetic metals' net moments too large, a few by over half. A weak moment can be several times too large, and even a large one may not be real."], "caution": "Some of these results are doubtful; see the notes after them.", "structure": {"cell": {"a": 6.008}, "sites": [["V", "4a", 0, 0, 0], ["Mo", "4c", 0.25, 0.25, 0.25], ["Cr", "4b", 0.5, 0.5, 0.5], ["Cr", "4d", 0.75, 0.75, 0.75]], "relaxed_in": "r²SCAN", "starting_structure": "a calculated one from the Open Quantum Materials Database"}, "values": {"magnetic_order": "ferrimagnetic", "kind_of_order_is_decided_in_this_method": true, "net_moment_μB_per_formula_unit": 0.08, "magnetisation_T": 0.017, "site_moments_μB": {"V": -1.13, "Mo": 0.71, "Cr1": -1.88, "Cr2": 2.32}, "spin_polarisation_at_fermi_level_percent": -13, "list_of_orders": [{"order": "the ground state's order (spins opposed in all of the Cr2–V pairs at 2.60 Å)", "energy_meV_per_magnetic_atom": -108}, {"order": "no moments", "energy_meV_per_magnetic_atom": 0}]}, "ground_state": {"method": "r²SCAN", "program": "dft", "energy_above_hull_meV_per_atom": 121}, "notes_on_the_results": {"notes": ["By their coarse meshes of k-points, the list's energies can be several meV off.", "The polarisation is averaged over about 0.1 eV, and is negative since it favours the minority spin.", "Spins are opposed in all of the Cr1–Cr2 pairs at 2.60 Å and in all of the Cr2–V pairs at 2.60 Å.", "This is the lowest state found from 23 collinear starts. The list's distances and energies, per V or Cr atom, are from rougher runs with fewer k-points, on one structure close to the final one. With the two compared states relaxed and with the full k-points, this state lies 66 meV per V or Cr atom below the state without moments. The list leaves out further states, from −101 up."]}}